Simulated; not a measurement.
{"formula": "Ca11Bi10", "space_group": "I4/mmm", "property": "surface energy and work function", "of": {"face": "(1 0 1)", "terminations": ["Ca, with 2 Bi at 0.27 Å beneath it as cut", "2 Ca, with 2 Bi at 0.27 Å beneath it as cut"]}, "method": {"name": "r²SCAN+rVV10 on a slab", "program": "dft", "known_error": "In our r²SCAN tests, work functions were 0.2 eV too low on average and up to 0.7 (37 faces of 16 crystals), and five elements' mean surface energies within 21% of measurement; compounds' are untested."}, "notes": ["The surface stress is rough: in our test on one face of a metal, it went from 0.8 to 1.9 N/m with the mesh and the thickness.", "The cut breaks 19.0 Ca–Bi (3.22 to 3.68 Å), 6.1 Ca–Ca (3.64 to 4.05 Å) and 3.0 Bi–Bi (3.18 to 3.32 Å) bonds per nm², besides 1.5 Ca–Bi (3.83 Å) contacts, for the two new faces together.", "The slab's two sides differ, so its energy and stress are their means, and any pair of numbers is in the order of the terminations.", "The slab is bare and stoichiometric. A learned potential (PET-OMat) chose its cut and starting positions, from which r²SCAN+rVV10 relaxed it, with its middle held. A reconstruction may have been missed, and no other thickness was tried.", "The values leave out spin–orbit coupling."], "values": {"mean_surface_energy_J_per_m2": 0.66, "work_function_eV": [4.1, 3.17], "mean_tensile_surface_stress_averaged_over_directions_N_per_m": 1.1, "outer_atoms_move_out_from_slab_middle_A": [{"Ca": -0.3}, {"Ca": -0.03}]}, "structure": {"cell": {"a": 12.224, "c": 17.661}, "sites": [["Ca", "4e", 0, 0, 0.3354], ["Ca", "8h", 0.1618, 0.1618, 0], ["Ca", "16n", 0, 0.251, 0.1902], ["Ca", "16n", 0, 0.3414, 0.3968], ["Bi", "4d", 0, 0.5, 0.25], ["Bi", "4e", 0, 0, 0.1282], ["Bi", "8h", 0.3699, 0.3699, 0], ["Bi", "8i", 0.3473, 0, 0], ["Bi", "16m", 0.2046, 0.2046, 0.3269]], "relaxed_in": "r²SCAN+rVV10", "starting_structure": "a calculated one from the Materials Project", "slab": {"atoms": 84, "thickness_A": 20.1, "surface_cell": {"a": 12.22, "b": 12.36, "gamma": 119.6}}}, "ground_state": {"method": "r²SCAN+rVV10", "program": "dft", "energy_above_hull_meV_per_atom": 0, "magnetic_order": "none"}, "notes_on_the_results": {"notes": ["Another cut of this face gives 0.7 J/m², as the mean of its two sides.", "The remaining notes are on the crystal's structure and ground state.", "Spin–orbit coupling takes the ground state's density of states at the Fermi level from 0.26 to 0.18 per eV per atom."]}, "run_times": {"this_property": ["The learned potential PET-OMat, first guess at the structure, which DFT may not use (42 atoms): 10 s on 4 vCPUs (AMD EPYC).", "The learned potential PET-OMat, screening and relaxations of candidate slabs, 4 runs: from 1.7 min (at most 112 atoms, 1 face) to 8.3 min (at most 161 atoms, 5 faces) on 16 vCPUs (AMD EPYC), summing to 18 min.", "r²SCAN+rVV10 relaxation in a fixed cell, 8 runs (84 atoms, 9 k-points, cell with vacuum): from 80 s (7 steps) to 4.8 min (6 steps) on 16 vCPUs (AMD EPYC), summing to 22 min.", "r²SCAN+rVV10 single point, 11 runs: from 97 s (42 atoms, 200 k-points) to 6.0 min (84 atoms, 25 k-points, cell with vacuum) on 16 vCPUs (AMD EPYC), summing to 32 min.", "Together these used 19 vCPU-hours.", "These runs were for 8 cuts of its faces together."]}}